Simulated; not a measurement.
{"formula": "YCu4Co3O12", "space_group": "Im-3", "property": "Bader charges", "method": {"name": "r²SCAN+U (U = 2.3 eV on Co), with Bader's analysis of the density", "program": "our DFT code", "known_error": "In our tests on over 100 crystals, our DFT code's and VASP's mean charges of an element differed by 0.01 e in the median, and by about 0.3 e at most, in perchlorates, where our DFT code's match a calculation with all the electrons."}, "notes": ["A Bader charge is not an oxidation state: in a salt it's usually smaller, and in an alloy it also counts how the atoms share the space.", "Our own script averages the atoms' charges, and gives any maximum of the density on a bond between two like atoms of a non-metal or metalloid to those atoms.", "The remaining notes are on the crystal's structure and ground state.", "r²SCAN binds monovalent Cu in oxides too weakly against divalent Cu and the metal, by about 0.1 eV for each Cu atom in our test against measurement. So it makes Cu₂O unstable against CuO and Cu, though the real one is stable.", "r²SCAN+U can choose the wrong magnetic order, or give one to a crystal that really has none."], "caution": "The crystal's structure or ground state is in some doubt; see the notes after the results.", "values": {"mean_charges_e": {"Y": 2.29, "Cu": 1.44, "Co": 1.56, "O": -1.06}, "mean_basin_volumes_Å3": {"Y": 11.9, "Cu": 7.1, "Co": 8.6, "O": 10.3}}, "structure": {"cell": {"a": 7.244}, "sites": [["Y", "2a", 0, 0, 0], ["Cu", "8c", 0.25, 0.25, 0.25], ["Co", "6b", 0, 0.5, 0.5], ["O", "24g", 0, 0.1719, 0.3088]], "relaxed_in": "r²SCAN+U (U = 2.3 eV on Co)", "starting_structure": "a calculated one from the Alexandria database"}, "ground_state": {"method": "r²SCAN+U", "program": "our DFT code", "energy_above_hull_meV_per_atom": 86, "magnetic_order": "antiferromagnetic"}, "notes_on_the_results": {"notes": ["The remaining notes are on the crystal's structure and ground state.", "One compound that might be among its lowest competing phases, Cu₅Co₁₉O₃₂ (structure by analogy, space group R3m, with 56 atoms in its primitive cell), went uncalculated, so the energy above the hull may be too low.", "The crystal has moments on Cu, which has no U, and in our tests on such compounds the gap in r²SCAN+U was typically a third of HSE06's."]}, "run_times": {"this_property": ["Our DFT code, r²SCAN+U single point with Bader charges (40 atoms, 96 k-points, spin-polarised): 2.5 min on 16 vCPUs (Intel Xeon)."]}}